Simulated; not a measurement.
{"formula": "Lu6Cu23", "space_group": "Fm-3m", "property": "optical response and colour of a metal", "method": {"name": "r²SCAN", "program": "dft", "known_error": "In our tests on 21 metals, its reflectance near 633 nm missed the measured one by 4 percentage points in the median, but by 19 to 28 in copper, TiN and AuAl₂, and in an earlier test by 38 in VN."}, "notes": ["The spectrum is that of independent particles, without local fields or spin–orbit coupling. The free electrons' damping isn't calculated, but taken as 0.1 eV. The transitions between bands are smeared by 0.1 eV, and their lifetimes, which would smooth peaks and dips, are left out.", "A reflectance is a flat surface's at normal incidence, and the colour is that of its mirror reflection in daylight. They and ε are means over polarisations. The film is free-standing and has that mean ε, and the sunlight is AM1.5G. The sphere is far smaller than the wavelength, and a value for a range is a mean over photon energy.", "r²SCAN puts the filled d bands of Cu too high, so any transitions from them begin too low, in a true metal by some tenths of an eV.", "The lowest plasmon is taken as the first energy at which ε₁ rises through zero with an ε₂ under 2, or under 5 if that zero is sharp. The strongest peak of energy loss can lie far higher. Over 8 eV ε₁ often grazes zero, so the plasmon can be many eV wide, and another zero could have counted. Its energy hasn't been tested against measurement."], "structure": {"cell": {"a": 11.894}, "sites": [["Lu", "24e", 0.2875, 0, 0], ["Cu", "4a", 0, 0, 0], ["Cu", "24d", 0, 0.25, 0.25], ["Cu", "32f", 0.1219, 0.1219, 0.1219], ["Cu", "32f", 0.327, 0.327, 0.327]], "relaxed_in": "r²SCAN", "starting_structure": "a calculated one from the Materials Project"}, "values": {"unscreened_plasma_energy_of_free_electrons_eV": 4.02, "lowest_plasmon_eV": 13.1, "interband_onset_eV": null, "reflectance_percent": {"450 nm": 57, "550 nm": 62, "633 nm": 65, "650 nm": 68}, "permittivity_at_633_nm": {"ε1": -9.3, "ε2": 11}, "interband_ε2": {"0.5 eV": 132, "0.75 eV": 67, "1 eV": 52, "1.25 eV": 24, "1.5 eV": 16, "2 eV": 12, "3 eV": 8.3, "5 eV": 4.9}, "plasmonic_quality_−ε1/ε2_at_633_nm": 0.82, "colour_CIELAB": {"L*": 82, "a*": 2, "b*": 4, "C*": 5}, "sunlight_absorbed_by_an_opaque_piece_percent": 28, "daylight_through_a_10_nm_film_percent": 33, "absorption_of_a_small_sphere_in_water_um2_per_um3": {"400 to 700 nm": 23, "700 to 1350 nm": 3.1}, "mean_interband_ε2_from_800_to_2500_nm": 51}, "ground_state": {"method": "r²SCAN", "program": "dft", "energy_above_hull_meV_per_atom": 24, "magnetic_order": "none"}, "notes_on_the_results": {"notes": ["The mean ε₁ first rises through zero at 8.85 eV, but with an ε₂ of 2.5 that is too damped to count as a plasmon. With such a loss a zero counts only if its width is under a fifth of its energy, and this one's width is 6.71 eV. The lowest zero that is sharp, or has little loss, is the plasmon at 13.10 eV.", "The mean ε₂ of the transitions between bands is already over 1 at 0.3 eV, the lowest energy that is looked at, so no onset is given. A clear window, in which it stays under 1 just above the plasmon, is looked for only where the plasmon lies under 5 eV.", "The absorption of a small sphere of it in water has no strong, clear peak between 0.5 and 5 eV, but rises to 87 μm² per μm³ by 5 eV. The sphere's plasmon needs ε₁ near −3.5 and a small ε₂."]}, "run_times": {"this_property": ["r²SCAN single point with independent-particle optics (29 atoms, 5×5×5 k-mesh, 454 bands, k·p interpolation between the k-points): 5.3 min on 4 vCPUs (Intel Xeon)."]}}